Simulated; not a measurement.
{"formula": "KGeI2Cl", "space_group": "P2_1/m", "property": "electric field gradients and quadrupole couplings", "method": {"name": "r²SCAN+rVV10", "program": "dft", "known_error": "In our tests on 74 crystals, 83 quadrupole couplings of various elements lay typically 10% from the measured ones, and within 25% four times in five, though small ones can be far off."}, "notes": ["The gradients are for atoms at rest. Vzz is the tensor's principal value of largest size. A coupling is the size of eQVzz/h, for the isotope's tabulated quadrupole moment Q (Stone, IAEA, INDC(NDS)-0833, 2021).", "Spin–orbit coupling is left out, which can move the gradients at and beside I. In our tests it moved some heavy elements' by next to nothing, and Bi's in Bi₂Se₃ by over half.", "The remaining notes are on the crystal's structure and ground state.", "The gap of a halide in r²SCAN+rVV10 is typically 25 to 35% too narrow, by our tests."], "structure": {"cell": {"a": 5.657, "b": 8.443, "c": 8.347, "beta": 108.89}, "sites": [["K", "2e", 0.1826, 0.25, 0.3433], ["Ge", "2e", 0.5026, 0.25, 0.9535], ["I", "4f", 0.3472, 0.4974, 0.7128], ["Cl", "2e", 0.9087, 0.25, 0.9544]], "relaxed_in": "r²SCAN+rVV10", "starting_structure": "a calculated one, made by putting other elements into a structure from the Materials Project or the Crystallography Open Database and relaxing it with the learned potential PET-OMat"}, "values": {"sites": {"K": {"Vzz_1e21_V_per_m2": -0.6, "asymmetry": 0.19, "isotope": "39K", "quadrupole_coupling_size_MHz": 0.882, "highest_NQR_line_MHz": 0.444}, "Ge": {"Vzz_1e21_V_per_m2": -7.18, "asymmetry": 0.04, "isotope": "73Ge", "quadrupole_coupling_size_MHz": 34.0, "highest_NQR_line_MHz": 5.67}, "I": {"Vzz_1e21_V_per_m2": 30.7, "asymmetry": 0.53, "isotope": "127I", "quadrupole_coupling_size_MHz": 510, "highest_NQR_line_MHz": 146}, "Cl": {"Vzz_1e21_V_per_m2": 16.0, "asymmetry": 0.11, "Vzz_axis": "along a (towards a neighbouring Ge)", "isotope": "35Cl", "quadrupole_coupling_size_MHz": 31.7, "highest_NQR_line_MHz": 15.9}}}, "ground_state": {"method": "r²SCAN+rVV10", "program": "dft", "energy_above_hull_meV_per_atom": 51, "magnetic_order": "none"}, "notes_on_the_results": {"notes": ["By Löwdin's projections, Cl's p orbital along the axis of Vzz holds 1.59 electrons, and the two across it 1.93 each on average. These counts move charge from anions to cations, so they compare only between sites with like neighbours, and to about 0.03 electron. In our tests such counts followed large changes of a gradient, but not always those of about 10%."]}, "run_times": {"this_property": ["r²SCAN+rVV10 single point with electric field gradients (10 atoms, 120 k-points): 15 s on 16 vCPUs (Intel Xeon).", "r²SCAN+rVV10 single point (10 atoms, 120 k-points): 18 s on 16 vCPUs (Intel Xeon).", "Together these used 8.8 vCPU-minutes."]}}